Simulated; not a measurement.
{"series": "Exchange of OEt in SiHMe(OEt)2 with a co-reactant, in the gas", "what_changes": "the co-reactant", "about": "These values are gathered from the members' own records, and the series may have further members that aren't given here. A pair of members is compared in the methods that have both. The methods disagree on it if two put it in opposite orders, each by more than any stated margin, and it's otherwise too close to tell if one is within that margin. Signs are counted likewise. A percentage is null where the mean size is within the margin. Agreement between methods doesn't show that they're right.", "quantities": [{"quantity": "the reaction's enthalpy at 298 K, in kJ/mol", "methods_and_checks": ["Single points, in Gaussian bases, on PBE0-D3(BJ) structures, with shared vibrational and spin–orbit terms. CCSD(T) is in a triple-zeta basis, with MP2's correction to quadruple zeta. A member may never have been made. The check that follows covers only the members that are marked as within it. On 30 measured exchange enthalpies (nearly all the mean, per ligand, of replacing all of a centre's halides, methyls or hydrides with HF or water), ωB97M-V is off by a mean of 5 kJ/mol (11%), and passes the marks that were set beforehand."], "members": [{"member": "HF, which leaves F on the centre and gives H–OEt", "ωB97M-V": -41.1, "PBE0-D3(BJ)": -39.7, "r²SCAN-D4": -44.3, "ωB97M(2)": -40.6, "CCSD(T)": -39.1}, {"member": "NH3, which leaves NH2 on the centre and gives H–OEt", "ωB97M-V": 48.0, "PBE0-D3(BJ)": 44.6, "r²SCAN-D4": 48.9, "ωB97M(2)": 48.2, "CCSD(T)": 50.4}, {"member": "H2O, which leaves OH on the centre and gives H–OEt", "ωB97M-V": 5.2, "PBE0-D3(BJ)": 4.5, "r²SCAN-D4": 3.6, "ωB97M(2)": 4.9, "CCSD(T)": 6.6}], "agreement": {"margin": 4.0, "all methods": {"on_each_member's_sign": {"agree": 2, "disagree": 0, "too_close_to_tell": 1}, "on_each_pair's_order": {"agree": 3, "disagree": 0}}, "PBE0-D3(BJ) against ωB97M-V": {"on_each_member's_sign": {"agree": 3, "disagree": 0}, "on_each_pair's_order": {"agree": 3, "disagree": 0}, "mean_difference": -0.9, "mean_absolute_difference_as_percent_of_the_mean_size": 5.8, "mean_absolute_difference_in_changes_between_members_as_percent_of_their_mean_size": 5.4}, "r²SCAN-D4 against ωB97M-V": {"on_each_member's_sign": {"agree": 2, "disagree": 0, "too_close_to_tell": 1}, "on_each_pair's_order": {"agree": 3, "disagree": 0}, "mean_difference": -1.3, "mean_absolute_difference_as_percent_of_the_mean_size": 6.0, "mean_absolute_difference_in_changes_between_members_as_percent_of_their_mean_size": 4.6}, "ωB97M(2) against ωB97M-V": {"on_each_member's_sign": {"agree": 3, "disagree": 0}, "on_each_pair's_order": {"agree": 3, "disagree": 0}, "mean_difference": 0.133, "mean_absolute_difference_as_percent_of_the_mean_size": 1.1, "mean_absolute_difference_in_changes_between_members_as_percent_of_their_mean_size": 0.9}, "CCSD(T) against ωB97M-V": {"on_each_member's_sign": {"agree": 3, "disagree": 0}, "on_each_pair's_order": {"agree": 3, "disagree": 0}, "mean_difference": 1.93, "mean_absolute_difference_as_percent_of_the_mean_size": 6.2, "mean_absolute_difference_in_changes_between_members_as_percent_of_their_mean_size": 1.1}}}, {"quantity": "the saddle point's enthalpy over the separate reactants at 298 K, in kJ/mol", "methods_and_checks": ["Single points, in Gaussian bases, on PBE0-D3(BJ) structures, with shared vibrational and spin–orbit terms. CCSD(T) is in a triple-zeta basis, with MP2's correction to quadruple zeta. A member may never have been made. The check that follows covers only the members that are marked as within it. A check on 9 measured activation energies (of β-hydride elimination from alkyls of B, Al and Ga, and of the decay of SiH4, Si2H6 and GeH4) missed its marks, as only 5 gave a saddle in PBE0. With ωB97M-V added for such saddles, 9 of the same cases give one, and ωB97M-V is off by a mean of 10 kJ/mol (6.3%), and most on Si2H6, whose saddle lies under its products. Its changes between like molecules are 83% off, and too few are clear for a verdict. Any complex of the two reactants isn't calculated here. Where a Lewis acid meets a base such as NH3 or H2O, the barrier from their complex can be higher by 100 kJ/mol or more."], "members": [{"member": "HF, which leaves F on the centre and gives H–OEt", "ωB97M-V": 43.6, "PBE0-D3(BJ)": 42.8, "r²SCAN-D4": 35.9, "ωB97M(2)": 49.0, "CCSD(T)": 54.5}, {"member": "NH3, which leaves NH2 on the centre and gives H–OEt", "ωB97M-V": 113.4, "PBE0-D3(BJ)": 100.7, "r²SCAN-D4": 102.6, "ωB97M(2)": 116.8, "CCSD(T)": 119.7}, {"member": "H2O, which leaves OH on the centre and gives H–OEt", "ωB97M-V": 88.8, "PBE0-D3(BJ)": 84.0, "r²SCAN-D4": 80.5, "ωB97M(2)": 92.8, "CCSD(T)": 95.7}], "agreement": {"margin": 4.0, "all methods": {"on_each_member's_sign": {"agree": 3, "disagree": 0}, "on_each_pair's_order": {"agree": 3, "disagree": 0}}, "PBE0-D3(BJ) against ωB97M-V": {"on_each_member's_sign": {"agree": 3, "disagree": 0}, "on_each_pair's_order": {"agree": 3, "disagree": 0}, "mean_difference": -6.1, "mean_absolute_difference_as_percent_of_the_mean_size": 7.4, "mean_absolute_difference_in_changes_between_members_as_percent_of_their_mean_size": 17.0}, "r²SCAN-D4 against ωB97M-V": {"on_each_member's_sign": {"agree": 3, "disagree": 0}, "on_each_pair's_order": {"agree": 3, "disagree": 0}, "mean_difference": -8.93, "mean_absolute_difference_as_percent_of_the_mean_size": 10.9, "mean_absolute_difference_in_changes_between_members_as_percent_of_their_mean_size": 4.4}, "ωB97M(2) against ωB97M-V": {"on_each_member's_sign": {"agree": 3, "disagree": 0}, "on_each_pair's_order": {"agree": 3, "disagree": 0}, "mean_difference": 4.27, "mean_absolute_difference_as_percent_of_the_mean_size": 5.2, "mean_absolute_difference_in_changes_between_members_as_percent_of_their_mean_size": 2.9}, "CCSD(T) against ωB97M-V": {"on_each_member's_sign": {"agree": 3, "disagree": 0}, "on_each_pair's_order": {"agree": 3, "disagree": 0}, "mean_difference": 8.03, "mean_absolute_difference_as_percent_of_the_mean_size": 9.8, "mean_absolute_difference_in_changes_between_members_as_percent_of_their_mean_size": 6.6}}}]}